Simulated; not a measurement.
{"step": "Zr(cyclo[CCHCHCHCH])(Cp)* → Zr(Cp)* + cyclo[CCHCHCHCH]*", "abbreviations": {"Cp": "cyclopentadienyl, C5H5"}, "face": "D0₂₃-ZrAl₃(110)", "about": "Part of a network of reactions for the thermal atomic layer deposition of ZrAl3 on itself. The slab was cut from the crystal at rev-vdW-DF2's lattice (a = 4.007, c = 17.296 Å), and is 8.6 Å thick, with its lowest 57% of atoms held and Al outermost. In rev-vdW-DF2 it had the lowest surface energy of 26 endings of 5 low-index faces that aren't polar, each in its smallest cell, at chemical potentials midway between those of the film's equilibria with its two neighbouring solids. In rev-vdW-DF2's tests of this slab with Cl, CO and an adatom, a finer k-mesh than the energies' moved an energy of adsorption by up to 0.03 eV (1.9%), a wider cell (where the site was the same) by 0.01 eV (0.7%), and more held layers by 0.05 eV (3.6%), where the percentages are of those energies' mean size. The film is taken to be this form of the crystal, though it may grow in another, or be amorphous.", "method": "Plane-wave PAW DFT in our DFT code. rev-vdW-DF2 made the structures and vibrations, from starts that learned potentials proposed, and r²SCAN+rVV10, optB88-vdW and RPBE are single points on those structures. optB88-vdW is close kin to rev-vdW-DF2, so their agreement shows little, and RPBE has no dispersion, so it binds large fragments too weakly. A star marks what is adsorbed. Each fragment is alone in its cell on a clean face, where a film that grows is crowded and rough. Energies are electronic, with no zero-point energy unless they say so. The slab is Al110Zr30, with its lowest 80 atoms held, in a cell of 2.45 nm² by 27.5 Å, with a dipole correction. Its k-mesh is 2×2 shifted for structures and 2×2 shifted for energies, which are extrapolated from a Gaussian smearing of 0.2 eV. Each energy had a search for lower electronic states. rev-vdW-DF2's also tested for a magnet, and the other methods have spin only where it found one. Wavenumbers are with the slab held still, so by the reduced mass the stretch of a bond to one of its atoms is too low, by up to about half where that atom is much the lighter. Reactants and products are each at their lowest found, and apart, from runs that aren't among those timed here. Atoms count as bonded within 1.22 times the sum of their covalent radii plus 0.1 Å, and hollows of different stacking aren't told apart.", "search": "The learned potential PET-MAD began 32 scans, and refined the lowest, which it also tried at 24 other places. Another learned potential climbed from 32 copies of the lowest tops. DFT tried 4 of the lowest paths, and a lower one may exist. Moves between sites and conformers are taken to be faster than the step. One calculator jumped between all these structures, which is the likely cause of any warning on its trajectory's energy.", "known_errors": ["Against 15 barriers of small molecules on Ru, Rh, Ir and NiAl, derived from measurements (three are those of functionals that match molecular beams, one of them RPBE), the mean absolute error was 0.41 eV (46% of the mean size) in rev-vdW-DF2, 0.50 (55%) in r²SCAN+rVV10, 0.35 (39%) in optB88-vdW and 0.16 (18%) in RPBE. On average rev-vdW-DF2 put the 7 from the gas 0.56 eV (77%) too low, the 5 splittings on the surface 0.29 eV (31%) too low and the 3 recombinations 0.28 eV (22%) too high. In rev-vdW-DF2, 29 differences between them of over 0.2 eV (0.87 on average) were 58% off, and 86% had the right sign. So rev-vdW-DF2 missed our pass mark (0.2 eV and 25%, with differences under 50% off and 85% right in sign). RPBE met it. Trends between faces are barely tested. No measured case had a halogen, a precursor or a large ligand, or was on Mo or a silicide.", "In all 26 whole reactions that were checked against tabulated enthalpies (of metal halides, carbonyls and RuO₄), all four methods put the way from the gaseous precursor to the film too far uphill, by a mean 1.6 to 1.9 eV a molecule (47% to 57% of the mean size). Their spread doesn't show this error, and how it's shared among the steps is unknown.", "A random 162 steps were searched again on PET-MAD alone, about three times as hard and from another seed. In rev-vdW-DF2 its top was over 0.1 eV lower (about 14% of a typical barrier) in 24, and that much higher in 11. Only 10 of the lower ones were converged saddles that lead to the products, and those were at most 0.5 eV lower.", "As a test of the program alone, VASP made r²SCAN+rVV10 single points on the same structures for 1099 steps of smaller fragments without spin. Its barriers differed from our DFT code's by a mean 0.004 eV (0.6% of their mean size), and by at most 0.03."], "outcome": "The top is a saddle that was converged on DFT's forces, with a negative curvature along its mode. DFT relaxations from its two sides gave the structures before and after it. Those could stop at 0.05 eV/Å, so either may be a shelf and no true minimum.", "top_above_the_reactants_eV": {"rev-vdW-DF2": 0.97, "r²SCAN+rVV10": 1.01, "optB88-vdW": 0.92, "RPBE": 0.78, "range": "0.23 eV, 25% of their mean size (0.09 eV without RPBE)"}, "reaction_energy_eV": {"rev-vdW-DF2": 0.19, "r²SCAN+rVV10": 0.25, "optB88-vdW": 0.14, "RPBE": -0.11, "range": "0.36 eV, 209% of their mean size (0.11 eV without RPBE)", "signs": "differ, but only by RPBE's"}, "rates": {"about": "By transition-state theory, at kT/h over the highest in free energy of the top and the two sides, with no tunnelling, diffusion or count of equivalent paths. Where two fragments meet, a constant is per site, and is to be multiplied by both coverages. The adsorbate's atoms vibrate harmonically on a rigid slab, with imaginary modes and those under 50 cm⁻¹ raised to that, which understates the entropy of what is loosely bound.", "°C": [200, 300, 400], "forward": {"rev-vdW-DF2_zero_point_change_to_the_top_eV": -0.02, "rev-vdW-DF2_prefactor_over_the_top_at_300_°C_per_s": "1.8e+13", "log10_rate_constant_per_s": {"rev-vdW-DF2": [3.1, 4.9, 6.2], "r²SCAN+rVV10": [2.8, 4.6, 5.9], "optB88-vdW": [3.7, 5.4, 6.6], "RPBE": [5.2, 6.6, 7.6], "range": [2.4, 2.0, 1.7], "range_without_RPBE": [0.9, 0.8, 0.7]}}, "backward": {"rev-vdW-DF2_zero_point_change_to_the_top_eV": -0.02, "rev-vdW-DF2_prefactor_over_the_top_at_300_°C_per_s": "4.1e+12", "log10_rate_constant_per_s": {"rev-vdW-DF2": [4.5, 5.9, 6.9], "r²SCAN+rVV10": [4.8, 6.2, 7.1], "optB88-vdW": [4.6, 6.0, 7.0], "RPBE": [3.4, 5.0, 6.1], "range": [1.4, 1.2, 1.0], "range_without_RPBE": [0.3, 0.3, 0.2]}}}, "in_rev-vdW-DF2": {"apart": {"Zr(cyclo[CCHCHCHCH])(Cp)*": "Zr to 5 Al; C to 1 Al (×4)", "Zr(Cp)*": "Zr to 5 Al", "cyclo[CCHCHCHCH]*": "C to 2 Al; C to 1 Al"}, "along_the_path": {"before": {"eV_against_the_top_on_the_structures_mesh": -0.95, "parting_Zr1–C12_Å": 2.33, "bonded": "Zr to 5 Al; C to 1 Al (×4)"}, "top": {"eV_against_the_top_on_the_structures_mesh": 0.0, "parting_Zr1–C12_Å": 3.39, "bonded": "Zr to 5 Al; C to 2 Al; C to 1 Al"}, "after": {"eV_against_the_top_on_the_structures_mesh": -0.42, "parting_Zr1–C12_Å": 4.29, "bonded": "Zr to 5 Al and 1 Zr; C to 2 Al and 1 Zr; C to 1 Al"}}, "at_the_top": {"bonds_to_the_slab_Å": {"Zr1–Al(s)": [2.81, 2.85, 2.85, 2.96, 3.0], "C12–Al(s)": [1.98, 2.51], "C19–Al(s)": [2.12]}, "own_bonds_Å": {"Zr1–C2": 2.52, "Zr1–C4": 2.51, "C2–C4": 1.42, "Zr1–C6": 2.48, "C4–C6": 1.43, "Zr1–C8": 2.47, "C6–C8": 1.43, "Zr1–C10": 2.5, "C2–C10": 1.42, "C8–C10": 1.42, "C12–C13": 1.42, "C13–C15": 1.41, "C15–C17": 1.4, "C12–C19": 1.48, "C17–C19": 1.43}, "bader_charge_e": -0.67, "bader_charges_e": {"Zr1": 1.24, "C2": -0.15, "C4": -0.16, "C6": -0.17, "C8": -0.17, "C10": -0.15, "C12": -0.85, "C13": -0.07, "C15": -0.05, "C17": -0.06, "C19": -0.48}, "work_function_eV": {"clean": 4.21, "with_it": 4.07}, "largest_move_of_a_slab_atom_Å": 0.36, "wavenumbers_cm-1": "131i 40 43 47 51 72 96 123 140 170 200 281 294 306 323 576 595 596 597 727 742 760 772 781 805 819 822 825 834 861 868 887 985 993 999 1017 1045 1049 1054 1097 1106 1155 1244 1251 1299 1342 1350 1394 1413 1416 1431 3025 3092 3107 3118 3124 3127 3139 3147 3153", "structure_Å": "Zr1 0.00 0.00 1.30; C2 -1.36 1.10 3.11; H3 -2.30 1.59 2.86; C4 -0.08 1.72 3.13; H5 0.13 2.77 2.94; C6 0.88 0.73 3.50; H7 1.94 0.89 3.64; C8 0.18 -0.50 3.71; H9 0.62 -1.45 3.99; C10 -1.21 -0.26 3.47; H11 -2.00 -1.00 3.56; C12 0.73 -3.30 1.53; C13 0.10 -4.30 2.33; H14 -0.93 -4.63 2.20; C15 1.01 -4.81 3.27; H16 0.80 -5.60 3.99; C17 2.24 -4.17 3.11; H18 3.13 -4.33 3.71; C19 2.13 -3.25 2.02; H20 2.76 -2.35 1.93; Al(s) 0.00 0.01 -1.51; Al(s) -0.07 -2.49 -0.08; Al(s) -2.36 -1.05 0.09; Al(s) 2.33 1.08 -0.16; Al(s) -0.06 2.57 -0.25; Al(s) 2.67 -4.04 0.12"}}, "notes": ["Whatever has over nine atoms other than H is in a wider cell than the rest. Each energy is taken against its own cell's clean slab."], "doubts": ["Some of these results are doubtful; see the notes after them."], "notes_on_the_results": {"doubts": ["Zr(cyclo[CCHCHCHCH])(Cp)* has a ring that lies on the slab, and holds its Zr by only one carbon, so it's well on the way to splitting."]}, "run_times": ["a search for a fragment's poses with the learned potential PET-MAD (160 atoms): 1,471 s on 16 vCPUs (Intel Xeon).", "a search for a step's saddles with the learned potential PET-MAD (160 atoms): 2,361 s on 16 vCPUs (AMD EPYC).", "rev-vdW-DF2 search for a saddle and its ends in our DFT code, with the learned potential PET-MAD choosing the steps, 2 runs (160 atoms): 1,441 to 3,320 s each on 16 vCPUs (Intel Xeon).", "rev-vdW-DF2 relaxation of a slab in our DFT code (140 atoms): 65 s on 16 vCPUs (AMD EPYC).", "rev-vdW-DF2 single point on a slab in our DFT code, with a search for lower electronic states, 3 runs (140 to 160 atoms): 54 to 376 s each on 16 vCPUs (AMD EPYC).", "r²SCAN+rVV10 single point on a slab in our DFT code, with a search for lower electronic states, 2 runs (140 to 160 atoms): 250 to 318 s each on 16 vCPUs (AMD EPYC, Intel Xeon).", "optB88-vdW single point on a slab in our DFT code, with a search for lower electronic states, 2 runs (140 to 160 atoms): 87 to 92 s each on 16 vCPUs (AMD EPYC, Intel Xeon).", "RPBE single point on a slab in our DFT code, with a search for lower electronic states, 2 runs (140 to 160 atoms): 33 to 52 s each on 16 vCPUs (AMD EPYC).", "searches for saddles and their ends with a learned potential, and not DFT (160 atoms): 34 s on one shared H100.", "rev-vdW-DF2 force constants of an adsorbate by finite differences in our DFT code, 4 runs (160 atoms): 865 to 2,405 s each on 16 vCPUs (AMD EPYC, Intel Xeon)."]}